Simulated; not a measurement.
{"series": "Loss of CO from MCp(CO)(PF3) as a neutral molecule, in the gas", "what_changes": "the central atom, M", "about": "These values are gathered from the members' own records, and the series may have further members that aren't given here. A pair of members is compared in the methods that have both. The methods disagree on it if two put it in opposite orders, each by more than any stated margin, and it's otherwise too close to tell if one is within that margin. Signs are counted likewise. A percentage is null where the mean size is within the margin. Agreement between methods doesn't show that they're right.", "quantities": [{"quantity": "the reaction's enthalpy at 298 K, in kJ/mol", "methods_and_checks": ["Single points, in Gaussian bases, on PBE0-D3(BJ) structures, with shared vibrational and spin–orbit terms. CCSD(T) is in a triple-zeta basis, with MP2's correction to quadruple zeta. A member may never have been made. The check that follows covers only the members that are marked as within it. On 25 measured binding enthalpies of neutral ligands (mostly CO on transition metals, and amines and ethers on group 13), ωB97M-V is off by a mean of 13 kJ/mol (12%), and misses the marks that were set beforehand."], "members": [{"member": "CoCp(CO)(PF3)", "note": "It's within the check. ωB97M-V's reaction energy is 69 kJ/mol below CCSD(T)'s 198 (both electronic), so the main value is unsure. Its own record has more doubts.", "ωB97M-V": 119.3, "PBE0-D3(BJ)": 142.8, "r²SCAN-D4": 202.8, "ωB97M(2)": 314.2, "CCSD(T)": 188.4}, {"member": "RhCp(CO)(PF3)", "note": "The DFT code warned of RhCp(PF3) in r²SCAN-D4 (changed spin), so that method's value is less sure. The methods disagree on the spin of RhCp(PF3): the triplet is lower in r²SCAN-D4. Every value is for the singlet.", "ωB97M-V": 218.8, "PBE0-D3(BJ)": 248.8, "r²SCAN-D4": 263.4, "ωB97M(2)": 244.9, "CCSD(T)": 236.7}, {"member": "IrCp(CO)(PF3)", "ωB97M-V": 279.6, "PBE0-D3(BJ)": 307.7, "r²SCAN-D4": 310.0, "ωB97M(2)": 306.3, "CCSD(T)": 293.5}], "agreement": {"margin": 4.0, "all methods": {"on_each_member's_sign": {"agree": 3, "disagree": 0}, "on_each_pair's_order": {"agree": 1, "disagree": 2}}, "PBE0-D3(BJ) against ωB97M-V": {"on_each_member's_sign": {"agree": 3, "disagree": 0}, "on_each_pair's_order": {"agree": 3, "disagree": 0}, "mean_difference": 27.2, "mean_absolute_difference_as_percent_of_the_mean_size": 13.2, "mean_absolute_difference_in_changes_between_members_as_percent_of_their_mean_size": 4.1}, "r²SCAN-D4 against ωB97M-V": {"on_each_member's_sign": {"agree": 3, "disagree": 0}, "on_each_pair's_order": {"agree": 3, "disagree": 0}, "mean_difference": 52.8, "mean_absolute_difference_as_percent_of_the_mean_size": 25.7, "mean_absolute_difference_in_changes_between_members_as_percent_of_their_mean_size": 33.1}, "ωB97M(2) against ωB97M-V": {"on_each_member's_sign": {"agree": 3, "disagree": 0}, "on_each_pair's_order": {"agree": 1, "disagree": 2}, "mean_difference": 82.6, "mean_absolute_difference_as_percent_of_the_mean_size": 40.1, "mean_absolute_difference_in_changes_between_members_as_percent_of_their_mean_size": 105.3}, "CCSD(T) against ωB97M-V": {"on_each_member's_sign": {"agree": 3, "disagree": 0}, "on_each_pair's_order": {"agree": 3, "disagree": 0}, "mean_difference": 33.6, "mean_absolute_difference_as_percent_of_the_mean_size": 16.3, "mean_absolute_difference_in_changes_between_members_as_percent_of_their_mean_size": 34.4}}}, {"quantity": "the length of the bond that breaks, in Å", "methods_and_checks": ["Relaxed in PBE0-D3(BJ), in the DFT code. On 33 measured gas-phase bond lengths, PBE0-D3(BJ) is off by a mean of 0.009 Å (0.5%), and passes the marks that were set beforehand."], "members": [{"member": "CoCp(CO)(PF3)", "PBE0-D3(BJ)": 1.719}, {"member": "RhCp(CO)(PF3)", "PBE0-D3(BJ)": 1.845}, {"member": "IrCp(CO)(PF3)", "PBE0-D3(BJ)": 1.841}]}]}